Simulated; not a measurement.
{"formula": "Ca3Zn9Ge2", "space_group": "Immm", "property": "plasma frequency and Fermi velocity", "method": {"name": "r²SCAN", "program": "The DFT code and BoltzTraP2 26.3.1", "known_error": "In our tests on 28 metals, its plasma frequencies missed the measured ones by 13% in the median and were mostly too high, most of all in the magnets Fe and FeSn, at 1.7 and 2.6 times the measured."}, "notes": ["BoltzTraP2 interpolated the bands from 2392 irreducible k-points. The sums over the Fermi surface are at 300 K, without spin–orbit coupling. The plasma frequency is Drude's, unscreened. All electrons are taken to have one mean free path λ, which isn't calculated. Correlations that make electrons heavier are left out."], "structure": {"cell": {"a": 4.264, "b": 9.708, "c": 12.474}, "sites": [["Ca", "2a", 0, 0, 0], ["Ca", "4i", 0, 0, 0.3092], ["Zn", "2d", 0.5, 0, 0.5], ["Zn", "8l", 0, 0.2771, 0.1391], ["Zn", "8l", 0, 0.3687, 0.3349], ["Ge", "4h", 0, 0.2111, 0.5]], "relaxed_in": "r²SCAN", "starting_structure": "a calculated one from the Alexandria database"}, "values": {"plasma_frequency_eV": 4.53, "rms_fermi_velocity_1e5_m_per_s": 6.31, "resistivity_times_mean_free_path_1e-16_ohm_m2": 16.1, "lowest_plasma_frequency_eV": 3.85, "highest_plasma_frequency_eV": 5.52, "resistivity_times_mean_free_path_along_best_axis_1e-16_ohm_m2": 11.2, "resistivity_times_mean_free_path_along_worst_axis_1e-16_ohm_m2": 21.4}, "ground_state": {"method": "r²SCAN", "program": "dft", "energy_above_hull_meV_per_atom": 140, "magnetic_order": "none"}, "notes_on_the_results": {"notes": ["The plasma frequency is 5.52 eV along a, 4.05 along b and 3.85 along c, with a root mean square of 4.53. On their own k-mesh, these sums have 0.36 states per eV and atom at the Fermi level.", "The resistivity times λ is 11.2 × 10⁻¹⁶ Ω m² along a, 19.7 along b and 21.4 along c, with a harmonic mean of 16.1."]}, "run_times": {"this_property": ["r²SCAN single point with band energies, 10 runs (14 atoms, 160 k-points): from 15 s (bands at 54 k-points) to 73 s (bands at 1,196 k-points) on 16 vCPUs (Intel Xeon), summing to 8.0 min.", "BoltzTraP2, band interpolation and Boltzmann transport, 5 runs (14 atoms, 7 bands): from 4 s (54 irreducible k-points) to 41 s (2,392 irreducible k-points) on 4 vCPUs (AMD EPYC), summing to 66 s.", "Together these used 2.2 vCPU-hours."]}}